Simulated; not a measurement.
{"formula": "Bi2Te2S", "space_group": "R-3m", "property": "core-level shift in X-ray photoemission", "of": {"line": "Bi 4f", "reference": "bismuth, in space group 166"}, "method": {"name": "r²SCAN without spin–orbit coupling, with a core electron taken out of one atom in a supercell of 80 atoms, and the valence electrons relaxed (ΔSCF). Our own script subtracts the reference crystal's result", "program": "VASP 6.6.1, with our DFT code and pydefect 0.10.1 for a charged supercell's images", "known_error": "In our tests on 31 lines of mostly covalent crystals with a gap and no oxygen or halogen, it missed the measured shifts by 0.3 eV on average, usually too high, and by about 0.9 in diamond, AlN and ZnS, while in ionic oxides most shifts were about 1 eV too high."}, "notes": ["The hole leaves the supercell charged. The screening part includes a correction of +0.09 eV for its periodic images, with the electrons' permittivity of 12.6 to 20.3 that our DFT code gives in r²SCAN.", "Counted from the valence band's top, as the known error's measurements of such crystals are too, a shift tells as much of that top as of the atom's charge. Counted from the Fermi level, as most spectra are, the line would lie higher by up to that top's real distance from the conduction band. The top is r²SCAN's, whose error differs between kinds of state, so a small shift between two crystals with unlike tops may be the functional's.", "If the valence band's top is mainly of the p states of Te, spin–orbit coupling would raise it, and the shift with it, by tenths of an eV.", "A positive shift is a higher binding energy than the reference's. The initial-state part is from the level's depth in the ground state, and the screening part is positive where the hole is screened less well than in the reference. Satellites, vibrations and surfaces are left out.", "The level's depth is from the crystal's own cell, and the screening part from two runs of the supercell with the same settings, with the hole and without. There the hole's atom is a species of its own, and the others may have softer PAW files.", "The reference was calculated at its measured structure.", "The remaining notes are on the crystal's structure and ground state.", "The ground state's two gaps alone don't show whether spin–orbit coupling has inverted the bands.", "Without spin–orbit coupling, the gap in r²SCAN+rVV10 of a compound of Pb, Bi or Po can be far wider than the real one, as it is in PbTe and Bi₂Te₃.", "With spin–orbit coupling a gap in r²SCAN+rVV10 is usually too narrow, unless the bands are inverted, so it needn't be nearer the real one than the gap without."], "caution": "Some of these results are doubtful; see the notes after them.", "values": {"binding_energy_from_the_valence_band_top_eV": 157.52, "binding_energy_shift_eV": 0.52, "initial_state_part_eV": 0.3, "screening_part_eV": 0.22, "counted_from": "the valence band's top", "reference_counted_from": "the Fermi level"}, "structure": {"cell": {"a": 4.256, "c": 30.538}, "sites": [["Bi", "6c", 0, 0, 0.3901], ["Te", "6c", 0, 0, 0.2185], ["S", "3a", 0, 0, 0]], "relaxed_in": "r²SCAN+rVV10", "starting_structure": "a measured one from the Crystallography Open Database"}, "ground_state": {"method": "r²SCAN+rVV10", "program": "our DFT code", "energy_above_hull_meV_per_atom": 0, "magnetic_order": "none"}, "notes_on_the_results": {"notes": ["In the supercell of the reference, bismuth, the hole raises the Fermi level by 0.3 eV, so these energies may all be too low by up to that much.", "The remaining notes are on the crystal's structure and ground state.", "Learned potentials relaxed some other structures of this formula and put them higher, and DFT didn't calculate them, so one may still be lower."]}, "run_times": {"this_property": ["Our DFT code, r²SCAN DFPT permittivity and Born charges with their ground state (5 atoms, 256 k-points, 256-point k-mesh for the density and further k-points of its own for the field's response): 33 s on 16 vCPUs (AMD EPYC).", "pydefect, image-charge correction: 2 s on 4 vCPUs (AMD EPYC).", "Its runs, timed or not, include those on its reference."]}}